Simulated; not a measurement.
{"formula": "Hg3OCl4", "space_group": "P2_13", "property": "band gap", "method": {"name": "HSE06, without phonons or spin–orbit coupling, but for the values that name the coupling", "program": "dft", "known_error": "In our tests on 150 semiconductors to which it gave 1 to 4 eV, HSE06 missed the measured gap by 0.3 eV on average, and was up to about 1 eV too narrow in ionic ones."}, "notes": ["The change that spin–orbit coupling makes to the gap is from HSE06 made self-consistent with it.", "In our tests on 16 gaps under 4 eV, HSE06 with the coupling was 0.2 eV narrower than measured on average, and it can be 1 eV narrower in an ionic crystal."], "values": {"band_gap_eV": 2.77, "gap_type": "indirect", "valence_top_at": "X", "conduction_bottom_at": "Γ", "least_direct_gap_eV": 2.99, "least_direct_gap_at": "Γ", "band_gap_with_spin_orbit_eV": 2.7, "least_direct_gap_with_spin_orbit_eV": 2.89}, "structure": {"cell": {"a": 9.316}, "sites": [["Hg", "12b", 0.0174, 0.268, 0.4288], ["O", "4a", 0.9296, 0.9296, 0.9296], ["Cl", "4a", 0.321, 0.321, 0.321], ["Cl", "12b", 0.0565, 0.5861, 0.2236]], "relaxed_in": "r²SCAN", "starting_structure": "a measured one from the Crystallography Open Database"}, "ground_state": {"method": "r²SCAN", "program": "dft", "energy_above_hull_meV_per_atom": 0, "band_gap_eV": 1.93, "band_gap_with_spin_orbit_eV": 1.86, "magnetic_order": "none"}, "run_times": {"this_property": ["HSE06 single point with band energies (32 atoms, 3×3×3 k-mesh, bands at 3 k-points): 49 s on 32 vCPUs (AMD EPYC).", "HSE06 single point with band energies (32 atoms, 4 k-points, bands at 2 k-points): 29 s on 16 vCPUs (AMD EPYC).", "HSE06+SOC single point with band energies (32 atoms, 4 k-points, bands at 2 k-points): 2.4 min on 32 vCPUs (AMD EPYC).", "Together these used 1.9 vCPU-hours."]}}